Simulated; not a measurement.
{"what": "Modifying a surface, as before an etch: added F, on a rearranged form of bare C54-TiSi₂(001)", "coverage": "6 F atoms in the cell, which is 3.8 per nm², or 3/4 for each (1×1) cell of the unreconstructed face", "series": "The coverage changes, through 1, 6, 8, 12, 18, 24, 36 and 48 in the cell.", "method": "Plane-wave PAW DFT in our DFT code, with a smooth cutoff centred on 570 eV, a Γ-centred 3×3 mesh, a dipole correction, and Gaussian smearing of 0.2 eV, extrapolated to zero. Slabs and gases were relaxed in r²SCAN+rVV10. RPBE and rev-vdW-DF2 are single points on the r²SCAN+rVV10 structures and lattice, and of those only rev-vdW-DF2 has dispersion. The cell keeps the untreated lattice, so a modified layer can be strained. Energies have no zero-point, thermal or spin–orbit terms, and none is a barrier. Each slab's energy had a search for lower electronic states, spin-polarised ones included. Each gas is the lowest of a few shapes, in each functional's own lowest spin, which needn't be the measured ground state.", "starting_surface": "Ti₃₂Si₆₄, over 156.7 Å². The slab was cut from the bulk crystal, with 4 atomic layers. The lowest 2 are held at the bulk's places. This four-layer slab takes a slight (2×1) distortion, which is calculated and not a measured one. All that, and any count in its name, describes the surface as it was first made. A further search with nothing added, on learned potentials and then in DFT, found a rearranged form, which is the start here. Its energy against the first, in eV a cell, is -1.05 in r²SCAN+rVV10, -0.67 in RPBE and -0.69 in rev-vdW-DF2. Back bonds broken: 12 Si–Ti and 5 Si–Si. New ones: 1 Ti–Ti, 6 Si–Si and 7 Si–Ti. Atoms other than H, N, O, S and halogens that lie over 1.2 Å from the first places that they best match: 5 Si (up to 3.8 Å; 1 lifted, by up to 1.5) and 2 Ti (up to 3.9 Å). Its top, from which heights count, lies 1.5 Å above the first form's. A real surface needn't have this form.", "search": "Basin hopping with short anneals, on the learned potentials PET-MAD-XS and PET-MAD-S (1.6), which have no spin, tried 5,167 structures, with the added atoms on the surface, in its bonds and beneath it. From the lowest, 200 more were tried on another learned potential. The lowest from a search that began on the surface as it was first made was a start and a candidate too. The lowest structures at a neighbouring coverage (after a further search) and with other added elements were also tried here, first on a learned potential. The surface's own atoms could move, but none was added or lost. A structure didn't count if a molecule had come off, if two like added atoms had bonded, if one lay among the held atoms, or if it stood over 6 Å above the starting top. DFT calculated 22 of them and relaxed 6, with PET-MAD-S choosing the optimiser's steps. DFT ranked them without spin, apart from the few that had a search for lower states, and then tried 3 of the others again with spin. The lowest in this cell needn't be the real surface's form, nor one that it can reach.", "known_errors": "This surface's values haven't been checked against measurements. On elemental metals, r²SCAN+rVV10 overbound 14 measured adatoms by a mean 12% of their bonds (0.41 eV), and RPBE erred by 5%. Against nine measured enthalpies of reactions among main-group gases, the bare electronic energies were off by a mean 2% (0.16 eV) in r²SCAN+rVV10, 8% in RPBE, 5% in rev-vdW-DF2 and 2% in HSE06. Against four of tungsten's fluorides, which also lack spin–orbit coupling, r²SCAN+rVV10 overbound by a mean 7% (0.9 eV). Removal energies haven't been checked against measurements, and aren't etch rates. They can jump by several eV between coverages, with how well the hole heals. Of about 1,600 whose remaining atoms another calculation also reached, a fifth were over 10% lower with the rest in its lowest known form. RPBE's removal energies can be far below the others'. In one test each on Si, TiN and HfO₂, relaxing the slabs in RPBE at its own volume raised them by 1, 5 and 19% (up to 0.65 eV), which closed under a fifth of that difference. A second search, twice as hard and from another seed, ended over 0.05 eV a cell above or below the first in 3 of 78 plain overlayers, and in 33 of 76 rebuilt layers. Those 33 differed by a median 3% of the mean reaction energy (0.04 eV), and four by over 10%. On the same structures and one k-point, VASP differed from our DFT code by a mean 0.7% in both 173 reaction energies (0.01 eV) and 100 removal energies (0.03 eV). Lower structures can still have been missed. A rebuilt layer's shift of levels depends on the structure that its search ended in, which all the methods share. In 76 such layers a second search moved it by a mean 22% (0.24 eV) in r²SCAN+rVV10, and by up to 2 eV, with a change of sign. It moved 78 plain overlayers' shifts by a mean 4%, and seven of those by 0.05 to 0.5 eV.", "lowest_structure_in_r²SCAN+rVV10": "Back bonds broken in the cell: 13. Added atoms that lie beneath a neighbour: 0. Atoms other than H, N, O, S and halogens that lie over 1.2 Å from the starting places that they best match: 4 Si (up to 3.8 Å) and 2 Ti (up to 3.9 Å). New bonds among the surface's own atoms: 12 Si–Ti and 5 Si–Si. These changes count from the rearranged start. Of the back bonds of the surface as it was first made it breaks fewer (none), so some may only undo that rearrangement.", "reaction_energies_eV (negative is downhill)": [{"reaction": "1/2 F₂(g) → F(surface)", "mean_from_the_starting_surface": {"r²SCAN+rVV10": -4.6, "RPBE": -4.2, "rev-vdW-DF2": -4.46}, "methods_on_its_sign": "they agree", "mean_from_1_to_6_in_the_cell": {"r²SCAN+rVV10": -4.57, "RPBE": -4.25, "rev-vdW-DF2": -4.47}}, {"reaction": "F(g) → F(surface)", "mean_from_the_starting_surface": {"r²SCAN+rVV10": -5.46, "RPBE": -5.18, "rev-vdW-DF2": -5.64}, "methods_on_its_sign": "they agree"}, {"reaction": "HF(g) → F(surface) + 1/2 H₂(g)", "mean_from_the_starting_surface": {"r²SCAN+rVV10": -1.79, "RPBE": -1.5, "rev-vdW-DF2": -1.75}, "methods_on_its_sign": "they agree"}], "taking_off_an_atom": {"about": "The energy to take one atom of the surface into the gas, alone or with ligands from within 5 Å. PET-MAD-S ranked up to 12 unlike atoms that have enough within that reach, mostly with only their own and the nearest others, and DFT relaxed what the easiest of those left behind. That had no further search, so each value is an upper bound on its reaction's energy in this cell. A lone atom was taken from a modified site. Bonds and moves are net changes, since a like atom can drop into the hole. Only these products were tried.", "from_this_surface": [{"leaves_as": "TiF(g)", "its_unpaired_electrons_in_r²SCAN+rVV10": 3, "energy_eV": {"r²SCAN+rVV10": 5.75, "RPBE": 5.22, "rev-vdW-DF2": 5.9}, "methods_on_the_sign": "they agree", "bonds_cut": {"Si–Ti": 8}, "its_ligands": "It had 1 of its 1 ligand already.", "atoms_tried": 3, "largest_move_of_the_rest_Å": 0.15}], "from_the_starting_surface": [{"leaves_as": "Ti(g)", "its_unpaired_electrons_in_r²SCAN+rVV10": 4, "energy_eV": {"r²SCAN+rVV10": 6.74, "RPBE": 6.46, "rev-vdW-DF2": 7.1}, "methods_on_the_sign": "they agree", "bonds_cut": {"Ti–Ti": 1, "Si–Ti": 6}, "atoms_tried": 8, "largest_move_of_the_rest_Å": 0.59}]}, "the_modified_layer": {"about": "All in r²SCAN+rVV10, as means over each group. For the surface's own atoms, two numbers are the values before and after the modification. Bonds are judged by distance. A back bond joins two of the starting surface's atoms, other than H and terminal groups, and counts as broken once it's 25% longer or another atom has gone into it. ICOHP (more negative for a stronger covalent bond, and not a bond energy) and the bond order ICOBI come from our DFT code's own, still provisional projection, and compare only between bonds of the same elements. Bader's charges are left out where their basins are in doubt. Löwdin's depend on the projection, and show only trends.", "added_atoms": [{"atoms": "6 F, bonded to 1 Ti", "height_over_those_Å": 1.78, "Bader_charge_e": -0.66, "Löwdin_charge_e": -0.42, "F–Ti": {"length_Å": 1.784, "ICOHP_eV": -6.0, "ICOBI": 0.84}}], "lowest_and_highest_added_atom_over_the_starting_top_Å": [0.4, 0.42], "mean_distance_to_the_nearest_like_added_atom_Å": {"F": 4.66}, "the_surface's_atoms": [{"atoms": "6 Ti, bonded to 1 F of the added atoms", "rise_Å": 0.21, "Bader_charge_e": [1.25, 1.54], "change_of_Löwdin_charge_e": 0.22, "back_bonds_an_atom": {"before": 6.8, "kept": 6.0, "broken": 0.8, "new": {"Si": 2.2}}, "kept_back_bonds": {"to": "Si, Ti", "length_Å": [2.636, 2.771], "ICOHP_eV": [-1.87, -1.43], "ICOBI": [0.395, 0.295]}}], "broken_back_bonds_in_the_cell": 13}, "levels_eV": {"work_function_before_and_after": {"r²SCAN+rVV10": [4.5, 5.51], "RPBE": [4.3, 5.3], "rev-vdW-DF2": [4.58, 5.58]}, "its_change": {"r²SCAN+rVV10": 1.0, "RPBE": 1.0, "rev-vdW-DF2": 1.0}}, "other_structures": {"others_that_r²SCAN+rVV10_relaxed_to_within_0.01_to_0.2_eV_a_cell": 1, "some_with_other_sites_or_bonds (which needn't be the next lowest)": [{"r²SCAN+rVV10_energy_above_this_one_eV_a_cell": 0.43, "added_atoms": "3 F bonded to 1 Ti; 3 F bonded to 2 Ti. Broken bonds of the surface's own: 15. New ones: 11."}]}, "structure": {"about": "Relaxed in r²SCAN+rVV10, in Cartesian Å, and without its 48 deepest atoms.", "cell": [[12.547, 0.0, 0.0], [-1.763, 12.492, 0.0], [0.0, 0.0, 26.0]], "added": ["F 0.58 2.34 10.40", "F 10.21 10.16 10.39", "F 1.41 7.09 10.38", "F 9.38 5.40 10.38", "F 5.00 3.80 10.38", "F 5.79 8.69 10.38"], "others": ["Ti 0.45 2.34 8.62", "Ti 10.33 10.16 8.61", "Ti 1.36 7.02 8.60", "Ti 9.43 5.47 8.60", "Ti 4.95 3.89 8.60", "Ti 5.83 8.60 8.60", "Si 4.94 11.27 8.43", "Si 5.84 1.22 8.43", "Ti 8.53 0.78 8.40", "Ti 2.26 11.71 8.40", "Si 10.25 2.92 8.37", "Si 0.54 9.57 8.37", "Si 11.24 0.18 8.36", "Si -0.46 12.31 8.36", "Si 4.12 6.35 8.35", "Si 6.67 6.14 8.35", "Si 11.17 7.68 8.34", "Si -0.39 4.81 8.34", "Si 8.60 7.94 8.34", "Si 2.18 4.56 8.34", "Si 3.27 1.67 8.33", "Si 7.52 10.83 8.33", "Si 7.67 3.20 8.33", "Si 3.11 9.30 8.33", "Ti 3.61 7.81 6.32", "Ti 7.18 4.68 6.32", "Ti 8.08 9.38 6.31", "Ti 2.70 3.11 6.31", "Si 5.36 9.92 6.31", "Si 5.42 2.57 6.31", "Ti 11.67 6.25 6.30", "Si 9.86 11.44 6.29", "Si 9.89 4.16 6.29", "Si 0.89 8.33 6.29", "Si 0.92 1.05 6.29", "Ti 0.03 10.93 6.27", "Si 0.00 3.62 6.27", "Si 10.79 8.87 6.27", "Ti 10.76 1.56 6.27", "Si 1.81 5.74 6.27", "Si 8.98 6.75 6.27", "Si 4.49 5.18 6.27", "Si 6.29 7.32 6.27", "Si 3.55 0.52 6.25", "Si 7.23 11.98 6.25", "Si 8.05 2.07 6.24", "Si 2.74 10.42 6.24", "Ti 6.27 0.00 6.24"]}, "run_times": ["r²SCAN+rVV10 relaxation of the starting surface in our DFT code, with other functionals' single points, 2 runs (96 atoms): 1,681 to 2,673 s each on 16 vCPUs (AMD EPYC, Intel Xeon).", "r²SCAN+rVV10 relaxations of a gas in our DFT code, with other functionals' single points, 6 runs (1 to 2 atoms): 29 to 1,892 s each on 8 vCPUs (AMD EPYC).", "r²SCAN+rVV10 relaxations with the treatment undone, in our DFT code (96 atoms): 142 s on 32 vCPUs (AMD EPYC).", "r²SCAN+rVV10 relaxations of the surfaces that products leave behind, in our DFT code, with other functionals' single points, 2 runs (95 to 100 atoms): 1,483 to 4,772 s each on 32 vCPUs (AMD EPYC, Intel Xeon).", "basin hopping on the learned potentials PET-MAD-XS and PET-MAD-S (1.6), 3 runs (102 atoms): 1,371 to 1,556 s each on 16 vCPUs (AMD EPYC).", "random changes to structures, with no calculation: 10 s on 4 vCPUs (AMD EPYC).", "relaxations with a learned potential, and not DFT, 2 runs (102 atoms): 5 to 27 s each on one shared H100.", "r²SCAN+rVV10 relaxations of a coverage's candidates in our DFT code, with other functionals' single points, 3 runs (102 atoms): 2,365 to 7,525 s each on 32 vCPUs (AMD EPYC, AMD EPYC 9755).", "a look for atoms to remove, on the learned potential PET-MAD-S (1.6): 24 s on 32 vCPUs (AMD EPYC 9755)."]}